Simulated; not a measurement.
{"formula": "Y2Cu2O5", "space_group": "C2/m", "property": "a calculation that gave no result", "of": {"calculation": "magnetocrystalline anisotropy", "settings": {"functional": "r2SCAN", "self-consistent": false}}, "method": {"name": "magnetocrystalline anisotropy, for the crystal as relaxed in r²SCAN+U (U = 3 eV on Cu)", "program": "dft"}, "notes": ["The remaining notes are on the crystal's structure and ground state.", "In our tests on ten oxides and oxychlorides of divalent Cu, the gap in r²SCAN with a U missed measured ones by 0.4 eV on average, and was from 1.0 too narrow to 0.4 too wide.", "r²SCAN+U can choose the wrong magnetic order, or give one to a crystal that really has none."], "structure": {"cell": {"a": 12.291, "b": 3.897, "c": 4.915, "beta": 111.65}, "sites": [["Y", "4i", 0.382, 0, 0.0991], ["Cu", "4i", 0.1053, 0, 0.3983], ["O", "2a", 0, 0, 0], ["O", "4i", 0.1903, 0, 0.8052], ["O", "4i", 0.4092, 0, 0.6243]], "relaxed_in": "r²SCAN+U (U = 3 eV on Cu)", "starting_structure": "a calculated one from the Alexandria database"}, "ground_state": {"method": "r²SCAN+U", "program": "dft", "energy_above_hull_meV_per_atom": 69, "magnetic_order": "antiferromagnetic"}, "notes_on_the_results": {"notes": ["The anisotropy is not settled, since second variation couldn't be solved, and self-consistent runs alone aren't made for an order of so low a symmetry. The finest k-mesh has 60 points, with a smearing of 0.05 eV.", "The remaining notes are on the crystal's structure and ground state.", "Another structure of this formula, a measured one (COD 1539599) in space group Pna2_1, lies 49 meV per atom below the crystal."]}, "run_times": {"this_calculation": ["r²SCAN single point with force-theorem magnetic anisotropy, stopped by an error (18 atoms, 60 k-points, spin-polarised): 31 s on 16 vCPUs (AMD EPYC).", "r²SCAN single point (18 atoms, 60 k-points, spin-polarised): 17 s on 16 vCPUs (AMD EPYC).", "pymatgen, Ewald sums of magnetic dipoles: 1 s on 4 vCPUs (AMD EPYC).", "Together these used 13 vCPU-minutes."]}}